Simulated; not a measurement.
{"formula": "Sb3O4F", "space_group": "P2_1/c", "property": "Seebeck coefficient against doping and temperature", "of": {"carriers": "holes"}, "method": {"name": "Boltzmann equation at a constant relaxation time, on HSE06's bands with spin–orbit coupling, as our own script fitted them to its levels and r²SCAN's", "program": "The DFT code and BoltzTraP2 26.3.1", "known_error": "In our only tests with gaps over 1 eV in r²SCAN, on three oxides and TiCoSb, whose gaps reach 2.2 eV, it fell short of all 14 measured coefficients, typically by a third. Our checks add no k-points between the lines that a note describes, so a value can occasionally be off by several times what they show, above all where many bands cross near an edge, as in a supercell."}, "notes": ["Each mass is that of one parabolic band with as many holes and the same conductivity or Seebeck coefficient.", "The values without an axis are for grains of all orientations side by side. In so low a symmetry the axes are the conductivity's principal ones, which are found anew at each doping and temperature.", "While one sign of carrier conducts, the coefficient depends on how the relaxation time changes with energy, and not on its length. The second set of values has scattering in proportion to the density of states, which in doped crystals missed measurements by more, nearly always falling short, and sometimes had the wrong sign.", "The highest power factor is sought among the dopings of 10¹⁷ to 10²¹ per cm³ that give the coefficient the carriers' own sign, and leave the Fermi level within 0.5 eV of the gap.", "Doping only moves the Fermi level in the static crystal's bands, which is crude at 10²¹ per cm³. Phonon drag and polarons are left out, and whether the crystal can be so doped or so heated isn't calculated.", "The remaining notes are on the crystal's structure and ground state.", "The gap in r²SCAN is typically 20 to 30% too narrow, by our tests."], "structure": {"cell": {"a": 5.657, "b": 4.788, "c": 20.553, "beta": 94.27}, "sites": [["Sb", "4e", 0.1825, 0.0715, 0.0811], ["Sb", "4e", 0.2092, 0.0587, 0.7348], ["Sb", "4e", 0.3102, 0.5186, 0.9282], ["O", "4e", 0.1045, 0.1231, 0.6423], ["O", "4e", 0.0937, 0.6689, 0.7301], ["O", "4e", 0.1173, 0.6968, 0.4689], ["O", "4e", 0.3775, 0.1685, 0.5297], ["F", "4e", 0.3972, 0.6819, 0.3613]], "relaxed_in": "r²SCAN", "starting_structure": "a calculated one from the Materials Cloud three-dimensional crystals database, as copied in the data set Massive Atomic Diversity"}, "values": {"net_doping_per_cm3": [1e+18, 1e+19, 1e+20, 1e+21], "seebeck_coefficient_microvolt_per_K": {"300 K": [554, 357, 172, 35], "600 K": [638, 440, 246, 88], "900 K": [694, 496, 301, 131]}, "seebeck_coefficient_with_scattering_by_density_of_states_microvolt_per_K": {"300 K": [502, 306, 132, 1], "600 K": [591, 394, 201, 26], "900 K": [638, 440, 244, 60]}, "seebeck_coefficient_by_axis_microvolt_per_K": {"best conducting": {"300 K": [563, 366, 176, 51], "600 K": [632, 433, 236, 106], "900 K": [678, 480, 283, 148]}, "second": {"300 K": [551, 354, 171, 16], "600 K": [649, 451, 258, 64], "900 K": [711, 513, 318, 109]}, "third": {"300 K": [513, 316, 132, 67], "600 K": [620, 423, 236, 121], "900 K": [700, 502, 311, 154]}}, "conductivity_over_relaxation_time_1e18_per_ohm_m_s": {"300 K": [0.018, 0.18, 1.7, 12], "600 K": [0.015, 0.15, 1.4, 11], "900 K": [0.012, 0.12, 1.2, 9.4]}, "conductivity_over_relaxation_time_by_axis_1e18_per_ohm_m_s": {"best conducting": {"300 K": [0.027, 0.27, 2.7, 17], "600 K": [0.023, 0.23, 2.2, 16], "900 K": [0.018, 0.18, 1.7, 14]}, "second": {"300 K": [0.022, 0.22, 2.1, 16], "600 K": [0.019, 0.19, 1.8, 14], "900 K": [0.017, 0.17, 1.6, 12]}, "third": {"300 K": [0.004, 0.039, 0.31, 1.8], "600 K": [0.0026, 0.026, 0.23, 1.8], "900 K": [0.0021, 0.021, 0.2, 1.7]}}, "fermi_level_below_the_valence_band_top_eV": {"300 K": [-0.1, -0.04, 0.03, 0.2], "600 K": [-0.26, -0.14, -0.02, 0.18], "900 K": [-0.45, -0.27, -0.09, 0.14]}, "conductivity_mass_in_electron_masses": {"300 K": [1.6, 1.6, 1.7, 2.4], "600 K": [1.9, 1.9, 2.0, 2.7], "900 K": [2.3, 2.3, 2.4, 3.0]}, "seebeck_mass_in_electron_masses": {"300 K": [1.6, 1.6, 1.6, 1.2], "600 K": [1.5, 1.5, 1.5, 1.6], "900 K": [1.6, 1.6, 1.6, 1.7]}, "highest_power_factor_over_relaxation_time_1e10_W_per_m_K2_s": {"300 K": 5.0, "600 K": 10, "900 K": 16}, "doping_at_that_power_factor_per_cm3": {"300 K": 1e+20, "600 K": 3e+20, "900 K": 7e+20}, "seebeck_coefficient_at_that_power_factor_microvolt_per_K": {"300 K": 155, "600 K": 164, "900 K": 154}, "gap_of_these_bands_eV": 3.96}, "ground_state": {"method": "r²SCAN", "program": "dft", "energy_above_hull_meV_per_atom": 0, "magnetic_order": "none"}, "notes_on_the_results": {"notes": ["The bands are r²SCAN's, corrected by a fit to HSE06's own levels at 36 k-points. Near the edges the fit misses a point that is left out of it by about 2 meV, on average.", "The bands have a gap of 3.96 eV, against a gap of 3.30 eV in r²SCAN with spin–orbit coupling.", "The sums count the calculated bands' states within 1.2 eV of the band edges, with BoltzTraP2's limit on the Fermi function's argument (fd._FD_XMAX) set to 60. For the second set, our script finds the mean squared velocity at each energy in bins of 0.005 meV, on up to eight randomly shifted k-meshes.", "BoltzTraP2 interpolated the bands from 894 k-points that symmetry leaves distinct, and misses further points near the edges by about 1 meV. The crystal's lattice planes lie up to 20.5 Å apart, so each k-point near a band edge was put on a line of 16 across the zone, at right angles to those planes. As a check, the sums were repeated with lines of half as many, and with a Fourier series that is smoother from one line to the next, each time with other random shifts. That changes the given tables of Seebeck coefficients and conductivities by 5% or less, with a coefficient's size taken as at least 86 μV/K and at most 500."]}, "run_times": {"this_property": ["r²SCAN+SOC single point with band energies, 6 runs (32 atoms, 16 k-points): from 22 s (bands at 17 k-points) to 1.9 min (bands at 33 k-points) on 16 vCPUs, summing to 5.5 min.", "Gaussian-process model of a hybrid's correction to the bands, 3 runs: 1 to 3 s each on 4 vCPUs (Intel Xeon), summing to 7 s.", "HSE06+SOC single point with band energies, 5 runs (32 atoms, 12 k-points, bands at 6 k-points, light settings): 4.8 to 19 min each on 8 vCPUs, summing to 55 min.", "r²SCAN+SOC single point with band energies, 16 runs (32 atoms, 16 k-points): from 67 s (bands at 50 k-points) to 6.0 min (bands at 49 k-points) on 16 vCPUs (Intel Xeon), summing to 49 min.", "BoltzTraP2, band interpolation and Boltzmann transport, 3 runs (32 atoms, 19 bands): from 19 s (454 irreducible k-points) to 68 s (894 irreducible k-points) on 4 vCPUs (Intel Xeon), summing to 2.5 min.", "Together these used 22 vCPU-hours."]}}